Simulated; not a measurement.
{"formula": "Fr2TeBr4Cl2", "space_group": "I4/mmm", "property": "electric field gradients and quadrupole couplings", "method": {"name": "r²SCAN+rVV10", "program": "dft", "known_error": "In our tests on 74 crystals, 83 quadrupole couplings of various elements lay typically 10% from the measured ones, and within 25% four times in five, though small ones can be far off."}, "notes": ["The gradients are for atoms at rest. Vzz is the tensor's principal value of largest size. A coupling is the size of eQVzz/h, for the isotope's tabulated quadrupole moment Q (Stone, IAEA, INDC(NDS)-0833, 2021).", "Spin–orbit coupling is left out, which can move the gradients at and beside Te. In our tests it moved some heavy elements' by next to nothing, and Bi's in Bi₂Se₃ by over half.", "We haven't compared a gradient at Fr with measurement, so the known error doesn't cover it.", "The remaining notes are on the crystal's structure and ground state.", "Nearly all the compounds of Fr from which the hull is built are copies of like elements' compounds, so a missing competing phase is likelier than usual.", "The gap of a halide in r²SCAN+rVV10 is typically 25 to 35% too narrow, by our tests."], "structure": {"cell": {"a": 7.633, "c": 10.901}, "sites": [["Fr", "4d", 0, 0.5, 0.25], ["Te", "2a", 0, 0, 0], ["Br", "8h", 0.2518, 0.2518, 0], ["Cl", "4e", 0, 0, 0.2349]], "relaxed_in": "r²SCAN+rVV10", "starting_structure": "a guess, made by putting other elements into another crystal's structure, with its cell estimated from like compounds, by learned potentials and a fit to DFT's volumes"}, "values": {"sites": {"Fr": {"Vzz_1e21_V_per_m2": -1.85, "asymmetry": 0.0}, "Te": {"Vzz_1e21_V_per_m2": 9.69, "asymmetry": 0.0}, "Br": {"Vzz_1e21_V_per_m2": 36.8, "asymmetry": 0.03, "isotope": "79Br", "quadrupole_coupling_size_MHz": 274, "highest_NQR_line_MHz": 137}, "Cl": {"Vzz_1e21_V_per_m2": 16.4, "asymmetry": 0.0, "Vzz_axis": "along c (towards a neighbouring Te)", "isotope": "35Cl", "quadrupole_coupling_size_MHz": 32.4, "highest_NQR_line_MHz": 16.2}}}, "ground_state": {"method": "r²SCAN+rVV10", "program": "dft", "energy_above_hull_meV_per_atom": 3, "magnetic_order": "none"}, "notes_on_the_results": {"notes": ["By Löwdin's projections, Cl's p orbital along the axis of Vzz holds 1.62 electrons, and the two across it 1.94 each on average. These counts move charge from anions to cations, so they compare only between sites with like neighbours, and to about 0.03 electron. In our tests such counts followed large changes of a gradient, but not always those of about 10%."]}, "run_times": {"this_property": ["r²SCAN+rVV10 single point with electric field gradients (9 atoms, 5×5×5 k-mesh): 35 s on 4 vCPUs (Intel Xeon).", "r²SCAN+rVV10 single point (9 atoms, 5×5×5 k-mesh): 54 s on 4 vCPUs (Intel Xeon).", "Together these used 5.9 vCPU-minutes."]}}